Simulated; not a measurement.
{"formula": "PuHfO3", "space_group": "Pnma", "property": "magnetic ordering temperature, exchange couplings and magnons", "method": {"name": "r²SCAN+U (U = 1 eV on Pu) fit to collinear orders' energies, with a classical Monte Carlo", "program": "The DFT code and UppASD 6.0.2", "known_error": "Our tests had too few crystals with such spins to give its error."}, "notes": ["These values belong to the calculated collinear order, which may well not be the real one, and another order would have others.", "The couplings are from the energies of collinear orders, with the relaxed crystal held. 20 runs were made, in cells of up to 40 atoms. The k-meshes have 32 to 72 points.", "The Curie–Weiss temperature is much rougher than an ordering temperature, and can have the wrong sign where couplings compete.", "With the same couplings, quantum spins S would have mean-field and Curie–Weiss temperatures (S + 1)/S times as large as these classical ones.", "With a U the couplings and magnons may still be too strong. Classical spins order too low, which can hide that in the temperature.", "The remaining notes are on the crystal's structure and ground state.", "The ground state's two gaps alone don't show whether spin–orbit coupling has inverted the bands.", "With spin–orbit coupling a gap in r²SCAN+U is usually too narrow, unless the bands are inverted, so it needn't be nearer the real one than the gap without.", "r²SCAN+U can choose the wrong magnetic order, or give one to a crystal that really has none."], "caution": "Some of these results are doubtful; see the notes after them.", "structure": {"cell": {"a": 5.815, "b": 8.187, "c": 5.709}, "sites": [["Pu", "4c", 0.045, 0.25, 0.4921], ["Hf", "4a", 0, 0, 0], ["O", "4c", 0.4838, 0.25, 0.5752], ["O", "8d", 0.2042, 0.5393, 0.703]], "relaxed_in": "r²SCAN+U (U = 1 eV on Pu)", "starting_structure": "a calculated one from the Open Quantum Materials Database"}, "values": {"neel_temperature_K": null}, "ground_state": {"method": "r²SCAN+U", "program": "dft", "energy_above_hull_meV_per_atom": 105, "magnetic_order": "antiferromagnetic"}, "notes_on_the_results": {"notes": ["Because of the f moments of Pu, none of the figures below is given as a value.", "They are fitted to E = −Σ J e·e over pairs of unit vectors, so a positive J favours parallel spins. There are 10 couplings, out to 8.1 Å, which take in those of longer bonds. Of the couplings, 3 are too small to tell from none, and taken as none. The fit has no separate term for 3 bonds within that reach, the shortest at 7.12 Å, so their couplings are either missing or taken in by others. The fit misses the energies by 0.28 meV per spin, where those energies span 19 meV per spin. So large a misfit could hide weak couplings that matter, so the results are rough. The spins are Pu 6.0 μB, by the orders' net moments. Spin–orbit coupling is left out, and the functional describes the f moments of Pu badly, so what follows may be far from the truth.", "The chief couplings in meV, each with the first atom's number of such neighbours and how their spins lie: Pu–Pu +1.85 (2 at 4.01 Å, parallel), −1.50 (2 at 4.13 Å, opposed), −0.50 (4 at 5.53 Å, opposed), +1.11 (2 at 5.71 Å, parallel), +1.02 (4 at 6.06 Å, opposed), −4.05 (2 at 6.69 Å, opposed), −2.18 (2 at 6.97 Å, opposed).", "All of one atom's couplings add up to: Pu +19.3 meV. In such a sum each counts as positive where it favours this order. In the model, parallel spins lie 13 meV per spin above this order, with the structure held.", "Cooled in UppASD, the model ends in a spiral or canted state, 0.06 meV per spin below this order. That gain is 0.6% of the cooled state's energy. In that state the Pu–Pu pairs at 6.06 Å that are opposed in this order have a mean cosine of −0.52, and the Pu–Pu pairs at 6.97 Å that are opposed in this order have a mean cosine of −0.81. The gain is under twice what the fit misses its own energies by, so it doesn't show which state is really lower.", "In a classical Monte Carlo (UppASD) the cooled state orders at 51 K, against 75 K in mean field. That state isn't the collinear order that was calculated, but is nearly level with it and has no net moment either. The Curie–Weiss temperature is −29 K for these classical spins.", "The remaining notes are on the crystal's structure and ground state.", "The lowest calculated mixture of competing phases rests on the fitted energy of Pu, with which that metal's compounds can be off by 1 eV for each of its atoms. Alloys and other metal-rich compounds of Pu are left out in r²SCAN+U, and one of them might lower the mixture.", "The ground state's moments on plutonium are the spins alone, without the orbital moments that spin–orbit coupling brings. The real moments on plutonium, and their order, may be quite different, or they may vanish."]}, "run_times": {"this_property": ["r²SCAN+U single point, 3 runs (20 atoms, 72 k-points, spin-polarised): 2.4 to 4.0 min each on 4 vCPUs (Intel Xeon), summing to 10 min.", "r²SCAN+U single point, 17 runs (spin-polarised): from 28 s (20 atoms, 72 k-points) to 3.5 min (40 atoms, 32 k-points) on 16 vCPUs (Intel Xeon), summing to 32 min.", "UppASD, classical Heisenberg Monte Carlo temperature scan with the model's ground state (4 spins and 36 couplings per cell, supercells of some thousands of spins): 24 s on 16 vCPUs (AMD EPYC).", "Together these used 9.4 vCPU-hours."]}}